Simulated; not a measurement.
{"material": "amorphous In₄₇Zn₃₀Zr₂₃ oxide", "nominal_atomic_percent": {"In": 19.07, "O": 59.43, "Zn": 12.17, "Zr": 9.33}, "how_its_cells_were_made": "The learned potential PET-MAD-S 1.6 cooled 6 melts of about 98 atoms (starting temperature 3400 to 4100 K) at 78 to 250 K/ps, with its pressure corrected to DFT's, to 45% of their starting temperature, and then to 300 K in a few ps. VASP, in r²SCAN+rVV10 without spin, then relaxed each glass's atoms and volume at 0 K. Springs kept the hot anions from pairing. So fast a quench leaves more disorder than a real glass has, and the composition may really crystallise or unmix.", "cell": "Number 3 of 6. One cell's values scatter about the glass's.", "atoms_in_the_cell": {"In": 18, "O": 59, "Zn": 12, "Zr": 10}, "structure": {"method": "A learned potential's quench, last relaxed in r²SCAN+rVV10 by our DFT code.", "cubic_cell_side_angstrom": 10.849, "positions_angstrom": {"In": [[8.89, 5.6, 5.73], [0.03, 8.82, 5.04], [2.92, 7.74, 4.28], [8.93, 0.44, 2.97], [0.19, 5.82, 2.94], [7.93, 1.13, 8.48], [10.34, 9.29, 8.4], [0.39, 3.03, 4.93], [10.84, 0.59, 0.07], [3.76, 5.81, 1.88], [3.63, 0.74, 0.72], [9.54, 3.53, 0.18], [7.15, 1.36, 0.76], [6.91, 4.26, 8.87], [2.5, 8.47, 9.7], [5.82, 5.93, 4.45], [1.44, 5.34, 10.66], [1.8, 0.3, 3.41]], "O": [[2.95, 9.85, 8.16], [10.48, 4.88, 9.65], [8.12, 5.42, 10.37], [0.53, 6.86, 1.1], [4.63, 7.52, 2.93], [1.43, 9.07, 3.49], [2.85, 4.09, 0.83], [1.83, 2.07, 7.44], [4.62, 4.46, 3.41], [3.02, 6.77, 0.04], [7.23, 5.57, 2.76], [8.77, 7.5, 1.8], [4.85, 4.33, 9.1], [6.03, 9.57, 4.4], [5.45, 1.74, 4.63], [9.34, 1.63, 1.14], [8.89, 9.57, 4.45], [0.21, 10.21, 6.64], [9.87, 4.37, 4.11], [7.4, 7.21, 5.14], [2.09, 2.55, 3.77], [5.64, 9.65, 7.0], [0.52, 7.34, 8.67], [7.17, 10.52, 1.97], [6.28, 8.21, 0.85], [5.4, 5.39, 0.59], [2.84, 10.72, 5.21], [0.15, 2.4, 9.83], [4.02, 9.81, 10.58], [7.49, 2.27, 2.78], [10.48, 5.4, 7.18], [1.64, 4.52, 5.87], [6.8, 2.6, 7.64], [8.94, 8.14, 9.97], [10.06, 6.97, 4.4], [4.36, 6.9, 5.61], [7.21, 4.41, 5.14], [6.59, 10.81, 9.73], [10.6, 1.04, 4.21], [8.96, 8.16, 7.2], [2.11, 4.47, 8.6], [7.78, 2.72, 10.11], [4.44, 1.15, 7.15], [9.53, 0.13, 9.26], [4.37, 3.83, 6.3], [1.57, 7.67, 5.9], [10.23, 10.08, 1.76], [8.07, 0.12, 6.62], [1.68, 1.09, 1.37], [10.05, 2.57, 6.66], [3.97, 1.66, 9.62], [0.18, 4.23, 1.49], [7.93, 5.57, 7.66], [0.73, 9.51, 10.26], [3.23, 7.01, 8.24], [4.0, 10.63, 2.62], [5.18, 2.12, 1.18], [5.87, 7.57, 8.92], [2.23, 5.93, 3.36]], "Zn": [[1.98, 0.17, 6.96], [6.92, 8.85, 9.94], [4.58, 6.29, 9.67], [4.59, 3.58, 0.04], [8.44, 7.79, 3.59], [9.79, 0.73, 6.04], [3.18, 4.11, 4.71], [1.66, 3.02, 1.92], [8.1, 3.91, 3.42], [5.53, 2.75, 3.02], [6.15, 3.01, 5.92], [4.82, 7.71, 7.28]], "Zr": [[3.64, 3.0, 7.91], [7.13, 6.4, 0.99], [5.53, 9.36, 2.41], [4.79, 0.1, 5.39], [7.49, 9.12, 6.06], [0.38, 3.37, 8.11], [1.66, 6.18, 7.17], [4.68, 10.72, 8.74], [10.22, 8.41, 0.75], [9.36, 6.41, 8.77]]}}, "density": {"method": "The volume that VASP's r²SCAN+rVV10 gave after the learned potential's quench.", "known_error": "It was 4% from the measured density (root mean square) in 45 oxide glasses and dense films.", "g_per_cm3": 6.12}, "thermal_conductivity": {"method": "Calculated by the harmonic theory of Allen and Feldman, in r²SCAN+rVV10 without spin, by our plane-wave PAW DFT code. That relaxed the cell's atoms again at its volume, to 0.003 eV/Å, and found its force constants by perturbation theory, at 500 eV and Γ. They were interpolated to 4×4×4 wavevectors, with the long-ranged forces of the Born charges. A mode's diffusivity sums its couplings to the others by the heat flux, and we gave that sum's delta function a Gaussian's standard deviation of 1 meV, which is four spacings of the lower half of the modes. The modes have Bose–Einstein statistics, and the structure is frozen at every temperature. Anharmonicity, the long free paths of sound waves, any electrons' heat and a film's interfaces are left out.", "known_error": "It usually reads low, and it failed its check on films. For about 55 bulk oxide glasses at room temperature, it gave a median 0.8 of the measured value, and 0.65 to 1.1 for eight in ten. About a quarter of those were measured as diffusivities, which we multiplied by our own heat capacities. For 19 oxide and nitride films the median was 0.8 too, but that range was 0.5 to 1.6, and it predicted the changes between one laboratory's films no better than assuming none. In–Zn and In–Ga–Zn oxides read 0.45 to 0.75, and no oxide of Hf or Zr could be checked. Other temperatures are nearly unchecked, and the cold values can be much lower still, as Si₃N₄'s was at 100 K.", "at_300_k_w_per_m_k": 0.869, "along_x_y_and_z_at_300_k_w_per_m_k": [0.819, 0.846, 0.942], "by_temperature_w_per_m_k": {"100 K": 0.483, "150 K": 0.639, "200 K": 0.746, "250 K": 0.819, "300 K": 0.869, "400 K": 0.929, "500 K": 0.961, "600 K": 0.98}}, "dielectric_response": {"method": "Perturbation theory in r²SCAN+rVV10 by our DFT code, on a shifted 2×2×2 mesh, with the ions' part from the harmonic modes at Γ. One soft mode can dominate that part in a cell.", "known_error": "These weren't themselves checked against measurements. In 356 oxide cells both constants were a median 2% above those of a method in VASP, whose static constant erred by about 25% against measured oxides. That one was 1.6 to 1.8 times too high for five of nine films with much La or Zr, and only 0.4 to 0.6 of the four highest measured constants, those of Nb₂O₅, SrTa₂O₆, LaLuO₃ and a bismuth borate.", "electronic_dielectric_constant": 4.38, "static_dielectric_constant": 15.6, "mean_born_charges_e": {"In": 3.32, "O": -2.27, "Zn": 2.16, "Zr": 4.86}}, "notes_on_the_results": {"remarks": ["2 of the 6 melts showed Bragg peaks at first, and ended amorphous only when cooled again, faster."]}, "run_times": ["r²SCAN+rVV10 relaxation, perturbation theory with a field and Allen–Feldman sums in our DFT code (99 atoms): 604 s on 16 vCPUs (AMD EPYC)."]}